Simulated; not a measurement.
{"formula": "Ba(N3)2", "space_group": "P2_1/m", "property": "electronic permittivity and Born charges", "method": {"name": "HSE06 perturbation theory, with the ions held, on the structure from r²SCAN", "program": "dft", "known_error": "In our tests of HSE06 on 19 crystals without moments, the electronic permittivity was typically 2% from the measured one, and at worst 35% too low."}, "notes": ["Those differ slightly, which adds to the error of any difference between the runs, and can by itself fail a check.", "The indices and the reflectance, at normal incidence, hold well below the gap and above the vibrations, and the polarisability is by Clausius and Mossotti's relation. A single permittivity is a mean over directions, and the single index and the reflectance follow from the mean electronic permittivity. The principal indices are listed lowest first, and the birefringence is their spread.", "Tensors have x along a and y in the plane of a and b, and a Born tensor is that of the atom at its site's listed position, with a row for each direction of the field. An element's sites are numbered in the structure's order.", "The structure's stability wasn't tested in HSE06.", "The remaining notes are on the crystal's structure and ground state.", "r²SCAN makes azides too stable beside N₂. So an azide can seem stable though the real one would release energy by giving off N₂.", "The gap in r²SCAN is typically 20 to 30% too narrow, by our tests."], "caution": "Some of these results are doubtful; see the notes after them.", "structure": {"cell": {"a": 5.451, "b": 4.389, "c": 9.632, "beta": 99.26}, "sites": [["Ba", "2e", 0.1723, 0.25, 0.2174], ["N", "2e", 0.1384, 0.25, 0.9033], ["N", "2e", 0.3506, 0.25, 0.8923], ["N", "2e", 0.5613, 0.25, 0.8838], ["N", "2e", 0.709, 0.25, 0.3342], ["N", "2e", 0.7423, 0.25, 0.4576], ["N", "2e", 0.7752, 0.25, 0.5813]], "relaxed_in": "r²SCAN", "starting_structure": "a measured one from the Crystallography Open Database"}, "values": {"electronic_permittivity": 2.88, "refractive_index": 1.7, "principal_refractive_indices": [1.518, 1.733, 1.83], "birefringence": 0.311, "reflectance_below_the_gap": 0.067, "electronic_polarisability_Å3_per_formula_unit": 10.5, "electronic_permittivity_tensor": [[3.26, 0, -0.15], [0, 2.3, 0], [-0.15, 0, 3.09]], "born_charges_e": [{"site": "Ba", "mean": 2.89, "tensor": [[3.09, 0, -0.17], [0, 2.67, 0], [-0.12, 0, 2.9]]}, {"site": "N1", "mean": -1.63, "tensor": [[-3.11, 0, 0.05], [0, -0.76, 0], [0.25, 0, -1.02]]}, {"site": "N2", "mean": 1.5, "tensor": [[4.46, 0, -0.27], [0, -0.05, 0], [-0.63, 0, 0.07]]}, {"site": "N3", "mean": -1.46, "tensor": [[-3.09, 0, 0.33], [0, -0.7, 0], [0.46, 0, -0.59]]}, {"site": "N4", "mean": -1.17, "tensor": [[-0.87, 0, 0.13], [0, -0.36, 0], [0.02, 0, -2.29]]}, {"site": "N5", "mean": 1.11, "tensor": [[-0.06, 0, -0.2], [0, -0.06, 0], [-0.03, 0, 3.46]]}, {"site": "N6", "mean": -1.23, "tensor": [[-0.43, 0, 0.13], [0, -0.75, 0], [0.04, 0, -2.52]]}]}, "ground_state": {"method": "r²SCAN", "program": "dft", "energy_above_hull_meV_per_atom": 65, "magnetic_order": "none"}, "notes_on_the_results": {"notes": ["The field's k-mesh was a little too coarse. So HSE06's response is corrected by two thirds of the change that r²SCAN shows from that mesh to a converged one, since HSE06's electronic permittivity changed by about that share in our tests. Uncorrected, the mean electronic permittivity is 2.86."]}, "run_times": {"this_property": ["HSE06 single point (14 atoms, 12 k-points): 9 s on 16 vCPUs (AMD EPYC).", "HSE06 DFPT permittivity and Born charges with their ground state (14 atoms, 12 k-points): 3.0 min on 16 vCPUs (AMD EPYC).", "r²SCAN DFPT permittivity and Born charges with their ground state (14 atoms, 12 k-points): 37 s on 4 vCPUs (AMD EPYC).", "r²SCAN DFPT permittivity and Born charges with their ground state (14 atoms, 48 k-points, further k-points of its own for the field's response): 13 s on 16 vCPUs (AMD EPYC).", "Together these used 57 vCPU-minutes."]}}